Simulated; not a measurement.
{"property": "formation energy and charge levels of a defect in a 2D semiconductor or insulator", "host": "monolayer PtSe₂ (1T)", "formula": "PtSe2", "defect": "O on a site of Se beside O on a site of Se across the layer", "symbol": "O_Se–O_Se(across)", "series": ["Atoms on a site of Se, beside another of the same across the layer, in monolayer PtSe₂, with what is put in changing", "Monolayers with O on the site of an anion beside O on the site of an anion across the layer, with the host changing"], "method": "Plane-wave PAW DFT in our DFT code, on a free-standing monolayer that repeats only in its plane, with no symmetry and no vibrations. r²SCAN+rVV10 made 73 rough relaxations in a cell of 36 sites at one k-point, from different sites, remade bonds, random moves and net spins, and from the lowest neutral shapes among 120 relaxations in a learned potential. The search had no starts from the learned potential PET-MAD. In 3,051 other cases its starts gave a neutral form over 0.1 eV (4% of a typical gap) below the other first starts' in 1.0%, and such a form of another defect in 2.4%. That test covered only neutral states. r²SCAN+rVV10 relaxed the lowest few at each charge in the main cell of 75 sites at Γ, and HSE06, which has no dispersion here, relaxed the lowest few of those, and each charge's shape at the next. r²SCAN+rVV10 also tried HSE06's lowest. rev-vdW-DF2 relaxed only r²SCAN+rVV10's lowest, or failing that HSE06's. Each of these three functionals has its own lattice, which is held. Forces were brought under 0.025 eV/Å. The charges from −2 to +2 were tried. The screened hybrid is a single point on HSE06's structure. It is r²SCAN with a share of exact exchange that follows the sheet's calculated screening, from 6% at short range to 100% at long range. Spin–orbit coupling is only in the values that name it, which are single points with any moment along the normal. Each listed charge's lowest state in the main cell was tested by our DFT code's search for lower electronic states. A charged cell is corrected to a lone defect by our own form of the dielectric-slab correction (after Komsa and others, Phys. Rev. X 4, 031044), with r²SCAN+rVV10's static polarisabilities and the far atoms' potentials.", "lab_check_and_known_error": "This kind missed its lab check for levels, sites and ionisation energies, and passed it for the type of doping. The levels were measured by tunnelling in Mo and W dichalcogenides on substrates, while these sheets are free, and are themselves uncertain by 0.1 to 0.35 eV. With spin–orbit shifts added, HSE06's one-electron levels missed 21 measured depths by 0.30 eV on average (14% of the gap, against a mark of 10%), mostly by being shallower, and ordered 87% of clearly different pairs rightly. Its charge transition levels missed 12 by 0.29 eV (15%), the screened hybrid's by 0.27 (14%), and both ordered only 55% rightly. HSE06 had the measured type of doping in 24 of 26 cases, and the site, shape or spin in 10 of 14, some of them measured on thicker crystals, and two hosts' ionisation energies missed by 3% on average. Before doubtful measurements were set aside those were 25 of 29, 10 of 15 and, for three hosts, 6%. No formation energy was checked against a measurement. In r²SCAN+rVV10, and mostly in Mo and W dichalcogenides, a cell about twice as large moved formation energies and levels by 0.02 eV on average (under 1% of the mean energy or gap), though a shallow carrier's can move by 0.2. In that functional VASP repeated 49 formation energies to 0.02 eV on average (0.7% of their mean size), and 99 levels to under 0.01 eV (0.3% of the gap). In 59 cases from across this kind, a search with three times the starts found an HSE06 state that was over 0.1 eV lower (4% of a typical gap) at 10 of 195 charges, by up to 0.85 eV, though at none in a Mo or W dichalcogenide.", "definitions": "A defect counts as named while its guests stay near their sites and no other atom leaves its own by most of a bond. Other defects of the same atoms, such as swaps, weren't searched in full. Charge transition levels are thermodynamic, between the lowest shapes and spins found at each charge, and include the weakly screened energy of charging a sheet in vacuum. Of the band gaps, only the screened hybrid's and G₀W₀'s have that energy too, so a level just beyond another method's edge (a negative depth) can be inside a free sheet's gap. The screened hybrid's depths can be a few tenths of an eV too large, as its gap is mostly wider than G₀W₀'s and lacks spin–orbit coupling. A substrate or a dielectric would narrow the gap, and make donors and acceptors shallower. A carrier spreads over the cell if its mean weight on the outer half of the atoms is over 60% of that on all. A charge that is only such a carrier isn't counted, and a method that doesn't hold a charge has no value for its levels. A defect that is positive at mid-gap acts as a donor, and one that is negative as an acceptor, while a neutral one may still be a deep trap. There two charges are given where a level lies within 0.1 eV, and a neutral defect's spread carrier counts as given up. The screening length is 2π times the in-plane polarisability. One-electron levels are Kohn–Sham eigenvalues above that method's valence band, aligned by the far atoms with no charge correction. They're among the ten bands on either side of the last filled one, less those that spread over the cell. Without spin or spin–orbit coupling each holds two electrons. HSE06's solid reservoirs have r²SCAN+rVV10's cells, which are scaled to its own minimum unless they hold layers, chains or molecules. In a limit that is rich in one of the host's elements, the monolayer sets the other's, and no further compound is considered. A method in which the monolayer is unstable against its elements has no such limits. Heights count from the bent sheet, and nearest atoms are in Å from the defect's middle, with z along the normal. Moments are Hirshfeld's. A small v is a vacancy.", "notes": ["HSE06 suits metals poorly, so its formation energies that rest on metallic Pt are less sure, though the levels don't rest on that. In HSE06, r²SCAN+rVV10 and rev-vdW-DF2 that metal has a cohesion of about 4.9, 6.1 and 5.9 eV an atom.", "O_Se–O_Se(across)(-1) is counted, in r²SCAN+rVV10 and the runs that start from it, with another shape. There: One O lies 0.50 Å inwards from a site of Se, with 3 Pt at 2.15 (×2) and 2.19 Å. One O lies 0.51 Å inwards from a site of Se, with 3 Pt at 2.15 (×2) and 2.19 Å. The two sites are 3.40 Å apart. The O and the other O are 2.67 Å apart.", "In r²SCAN+rVV10 the level to the charge +2 lies well inside the valence band, and isn't listed.", "At the charge +1, r²SCAN+rVV10 didn't hold a further hole at the defect.", "In HSE06 the level to the charge -2 lies well inside the conduction band, and isn't listed.", "In the screened hybrid the charge -1 is stable over less than 0.15 eV, which is within the method's error."], "host_values": {"lattice_constants_Å": {"HSE06": [3.692], "r²SCAN+rVV10": [3.684], "rev-vdW-DF2": [3.719]}, "bonds_in_HSE06_Å": {"Pt–Se": [2.5]}, "band_gap_eV": {"HSE06": 1.98, "screened hybrid": 2.47, "r²SCAN+rVV10": 1.57, "rev-vdW-DF2": 1.3, "r²SCAN+rVV10 with spin–orbit coupling": 1.4, "G₀W₀ from r²SCAN, on HSE06's structure": 2.35}, "valence_band_from_the_vacuum_eV": {"HSE06": -6.13, "screened hybrid": -6.44, "r²SCAN+rVV10": -5.95, "rev-vdW-DF2": -5.86, "r²SCAN+rVV10 with spin–orbit coupling": -5.75}, "static_screening_length_in_r²SCAN+rVV10_Å": 45.9, "formation_energy_eV_per_formula_unit": {"HSE06": -1.55, "r²SCAN+rVV10": -1.06, "rev-vdW-DF2": -0.88}}, "formation_energy_when_neutral_eV": {"caution": "Some of these results are doubtful; see the notes after them.", "from O₂ gas and solid Se (P3_121)": {"HSE06": 1.43, "r²SCAN+rVV10": 0.52, "rev-vdW-DF2": 0.26}, "on the two limits": "They are lower bounds, since a guest's own compounds with the host's elements may form first, which can raise them by several eV.", "Pt-rich, with O from O₂ gas": {"HSE06": -0.12, "r²SCAN+rVV10": -0.54, "rev-vdW-DF2": -0.62}, "Se-rich, with O from O₂ gas": {"HSE06": 1.43, "r²SCAN+rVV10": 0.52, "rev-vdW-DF2": 0.26}, "notes_on_the_results": {"caution": ["The defect overlaps its images, so this value depends on the cell's size. In r²SCAN+rVV10 it moves by +0.12 eV from Γ to the zone's boundary."]}}, "energy_to_part_it_into_its_two_neutral_defects_eV": {"HSE06": 0.17, "r²SCAN+rVV10": 0.15, "rev-vdW-DF2": 0.14}, "charge_with_the_Fermi_level_at_mid_gap": {"HSE06": "0", "screened hybrid": "0", "r²SCAN+rVV10": "0", "rev-vdW-DF2": "0"}, "charges_stable_within_the_gap": {"HSE06": [0], "screened hybrid": [0, -1]}, "charge_transition_levels": [{"transition": "(0/-1)", "caution": "Some of these results are doubtful; see the notes after them.", "from_the_vacuum_eV": {"HSE06": -4.03, "screened hybrid": -4.07, "r²SCAN+rVV10": -4.11, "rev-vdW-DF2": -4.24, "r²SCAN+rVV10 with spin–orbit coupling": -4.09}, "above_the_valence_band_eV": {"HSE06": 2.1, "screened hybrid": 2.37, "r²SCAN+rVV10": 1.84, "rev-vdW-DF2": 1.62, "r²SCAN+rVV10 with spin–orbit coupling": 1.66}, "below_the_conduction_band_eV": {"HSE06": -0.12, "screened hybrid": 0.1, "r²SCAN+rVV10": -0.27, "rev-vdW-DF2": -0.32, "r²SCAN+rVV10 with spin–orbit coupling": -0.27}, "notes_on_the_results": {"caution": ["At the charge -1, r²SCAN+rVV10 has another shape or spin than HSE06, and rev-vdW-DF2 starts from that."]}}], "agreement_of_the_methods": "HSE06, r²SCAN+rVV10 and rev-vdW-DF2 agree on the sign of the formation energy from the elements, and span 1.17 eV, or 82% of the largest. HSE06, screened hybrid, r²SCAN+rVV10 and rev-vdW-DF2 agree on its charge at mid-gap. From the vacuum, the 4 functionals' (0/-1) levels span 0.21 eV, or 11% of HSE06's gap.", "states": [{"charge": 0, "method": "HSE06", "net_spin_μB": 0, "structure": "One O lies 0.48 Å inwards from a site of Se, with 3 Pt at 2.13 (×2) and 2.18 Å. One O lies 0.48 Å inwards from a site of Se, with 3 Pt at 2.13 (×2) and 2.18 Å. The two sites are 3.36 Å apart. The O and the other O are 2.66 Å apart.", "Bader_charges_e": ["O -0.90", "O -0.90"], "one_electron_levels_in_the_gap_eV": {"HSE06": [], "r²SCAN+rVV10 with spin–orbit coupling": ["1.37 (×2): empty"]}, "nearest_atoms": ["O -0.92 0.53 0.80", "O 0.92 -0.53 -0.80", "Pt 0.83 1.44 0.00", "Pt -0.83 -1.44 0.00", "Pt 2.65 -1.53 0.07", "Pt -2.65 1.53 -0.07", "Se 0.87 -2.60 1.41", "Se -2.69 -0.54 -1.41", "Se -0.87 2.60 -1.41", "Se 2.69 0.54 1.41", "Se 0.85 3.59 1.20", "Se 2.68 2.54 -1.20", "Se -2.69 -2.54 1.20", "Se -0.85 -3.59 -1.20", "Se -2.69 3.65 1.26", "Se 4.51 -0.50 -1.26", "Se -4.51 0.50 1.26", "Se 2.69 -3.65 -1.26"]}, {"charge": -1, "method": "HSE06", "net_spin_μB": 1, "structure": "One O lies 0.34 Å inwards and 0.32 Å sideways from a site of Se, with 2 Pt at 2.05 Å. From it, that site's other neighbours are 1 Pt at 2.64 Å. One O lies 0.47 Å inwards and 0.09 Å sideways from a site of Se, with 3 Pt at 2.13 (×2) and 2.15 Å. The two sites are 3.36 Å apart. The O and the other O are 2.58 Å apart.", "largest_moments_μB": ["Pt 0.42", "Se 0.29", "O 0.10"], "Bader_charges_e": ["O -0.88", "O -0.89"], "one_electron_levels_in_the_gap_eV": {"HSE06": ["0.97: up, filled, 53% on Se, 36% on Pt, 11% on O", "0.19: down, filled, 40% on O, 39% on Se, 21% on Pt"], "r²SCAN+rVV10 with spin–orbit coupling": ["1.30: filled"]}, "charge_correction_eV": 0.77, "nearest_atoms": ["O -0.82 0.47 0.98", "O 0.82 -0.47 -0.78", "Pt 0.71 1.48 0.06", "Pt -0.93 -1.36 0.06", "Pt 2.52 -1.46 0.09", "Pt -2.92 1.69 -0.04", "Se 0.77 -2.54 1.45", "Se 2.59 0.60 1.45", "Se -1.04 2.63 -1.30", "Se -2.80 -0.41 -1.30", "Se -2.83 -2.41 1.24", "Se 0.68 3.65 1.24", "Se 2.53 2.65 -1.19", "Se -1.03 -3.51 -1.19", "Se 2.53 -3.57 -1.25", "Se 4.36 -0.41 -1.25", "Se -2.95 3.80 1.25", "Se -4.76 0.66 1.25"], "next_states_found": [{"higher_by_eV": {"HSE06": 0.1}, "net_spin_μB": 1, "structure": "One O lies 0.51 Å inwards from a site of Se, with 3 Pt at 2.15 (×2) and 2.17 Å. One O lies 0.51 Å inwards from a site of Se, with 3 Pt at 2.15 (×2) and 2.17 Å. The two sites are 3.36 Å apart. The O and the other O are 2.65 Å apart."}]}], "run_times": ["r²SCAN+rVV10 single point in our DFT code (36 atoms): 16 s on 4 vCPUs (AMD EPYC).", "r²SCAN+rVV10 rough relaxations of the search, up to eight in turn, in our DFT code, 16 runs (36 atoms): 30 to 794 s each on 4 vCPUs (AMD EPYC 9755).", "relaxations with a learned potential, and not DFT (36 atoms): 3 s on one shared H100.", "r²SCAN+rVV10 single point in our DFT code, 5 runs (75 atoms): 33 to 149 s each on 16 vCPUs (AMD EPYC, AMD EPYC 9755).", "r²SCAN+rVV10 relaxation in our DFT code, 8 runs (75 atoms): 87 to 400 s each on 16 vCPUs (AMD EPYC 9755, Intel Xeon 6975P-C).", "HSE06 single point in our DFT code (75 atoms): 195 s on 16 vCPUs (AMD EPYC).", "HSE06 relaxation in our DFT code, 8 runs (75 atoms): 14 to 25 s each on one H100.", "HSE06 search for a lower electronic state in our DFT code, 4 runs (75 atoms): 45 to 70 s each on one H100.", "r²SCAN+rVV10 search for a lower electronic state in our DFT code, 3 runs (75 atoms): 362 to 632 s each on 16 vCPUs (AMD EPYC 9755).", "screened hybrid single point in our DFT code (75 atoms): 23 s on one H200.", "screened hybrid single point with a search for a lower electronic state in our DFT code, 3 runs (75 atoms): 38 to 84 s each on one H100.", "rev-vdW-DF2 single point in our DFT code (75 atoms): 33 s on 16 vCPUs (AMD EPYC).", "rev-vdW-DF2 relaxation with a search for a lower electronic state in our DFT code, 3 runs (75 atoms): 125 to 308 s each on 16 vCPUs (AMD EPYC 9755, Intel Xeon 6975P-C).", "r²SCAN+rVV10 spin–orbit single point in our DFT code (75 atoms): 12 s on one H100.", "r²SCAN+rVV10 spin–orbit single point with a search for a lower electronic state in our DFT code, 3 runs (75 atoms): 18 to 37 s each on one H100."]}